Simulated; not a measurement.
{"formula": "Sc2Mo3O12", "space_group": "Pbcn", "property": "point defect", "of": {"defect": "V on Sc's site"}, "method": {"name": "DD-RSH-CAM supercell at one k-point, with the atoms held where r²SCAN left them after a search in PBEsol, and corrected for its size", "program": "VASP 6.6.1, with our DFT code for the band gap and the permittivities, and pydefect 0.10.1 for the correction", "known_error": "Only four levels of V to Ni in semiconductors were checked, which were 0.5 eV from measured ones on average and up to 1.2."}, "notes": ["Charges from +2 to −4 were calculated, in a supercell of 68 atoms whose images lie 9.6 Å apart. There, at one mean-value k-point, away from Γ, VASP relaxed 36 defect structures with PBEsol, and then, with r²SCAN, the best at each charge that the defect held. A relaxation stops, often at its first step in the second functional, once it is predicted to gain under 4 meV more in the first or 8 meV in the second, and that gain is counted. One that runs out of steps may have up to 50 meV left. The size correction (after Kumagai and Oba) uses a static permittivity of 8.4 to 9.1 by axis.", "Where V has a partly filled d or f shell, its levels are less sure, since its structures and spins come from semilocal functionals, and a hybrid too can misplace such a shell.", "Only the nearest neighbours are listed, so longer bonds may be left out.", "The remaining notes are on the crystal's structure and ground state.", "In a wide-gap oxide of Ti, V, Nb, Ta, Mo or W, the gap in r²SCAN is typically 0 to 15% below the measured edge of absorption, by our tests."], "caution": "Some of these results are doubtful; see the notes after them.", "structure": {"cell": {"a": 13.296, "b": 9.591, "c": 9.686}, "sites": [["Sc", "8d", 0.119, 0.2492, 0.0349], ["Mo", "4c", 0, 0.9753, 0.25], ["Mo", "8d", 0.1447, 0.3968, 0.3804], ["O", "8d", 0.0275, 0.3231, 0.4225], ["O", "8d", 0.0592, 0.13, 0.8749], ["O", "8d", 0.0909, 0.0824, 0.1706], ["O", "8d", 0.1402, 0.4216, 0.9074], ["O", "8d", 0.1709, 0.3638, 0.2049], ["O", "8d", 0.2386, 0.3226, 0.4859]], "relaxed_in": "r²SCAN", "starting_structure": "a calculated one from the Materials Project"}, "values": {"host_band_gap_eV": 7.39, "stable_charges": [2, 1, 0, -1, -2], "further_charges_may_be_stable": true, "transition_levels": [{"charges": "+2/+1", "above_valence_band_eV": 0.9, "below_conduction_band_eV": 6.49}, {"charges": "+1/0", "above_valence_band_eV": 3.07, "below_conduction_band_eV": 4.32}, {"charges": "0/-1", "above_valence_band_eV": 6.56, "below_conduction_band_eV": 0.83}, {"charges": "-1/-2", "above_valence_band_eV": 6.91, "below_conduction_band_eV": 0.48}]}, "ground_state": {"method": "r²SCAN", "program": "our DFT code", "energy_above_hull_meV_per_atom": 0, "magnetic_order": "none"}, "notes_on_the_results": {"notes": ["VASP then ran DD-RSH-CAM on eight of the defect's structures and on the perfect cell, with the atoms held. Those are the states that were stable in r²SCAN or might become so, with any other spin that lay lowest in PBEsol but that neither of the two could hold, and the hybrid hasn't tested any other charge. The valence-band top is the perfect cell's highest level, moved by r²SCAN's step from its k-point to the true top, and the gap of 7.4 eV is DD-RSH-CAM's by our DFT code. DD-RSH-CAM's share of exact exchange falls from 100% at short range to 31% at long range, which is the inverse of the crystal's electronic permittivity, and is half way between at 0.4 Å. Where a band edge is made of d levels whose shell isn't full, DD-RSH-CAM's gap can be far too wide: by 1 to 3 eV in the monoxides from MnO to NiO (Liu et al., 2020, J. Phys.: Condens. Matter 32, 015502). In our tests it is 0.7 eV too wide in TiO₂, whose shell is empty, and in LiCoO₂, whose cobalt has no moment, it is 6.5 eV where HSE06 gives 4.2.", "As the Fermi level rises through the gap, the defect's charge goes from +2 to +1, then 0, then −1, then −2. (+2/+1) lies 0.90 eV above the valence-band top and 6.49 eV below the conduction-band bottom. (+1/0) lies 3.07 eV above the valence-band top and 4.32 eV below the conduction-band bottom. (0/−1) lies 6.56 eV above the valence-band top and 0.83 eV below the conduction-band bottom. (−1/−2) lies 6.91 eV above the valence-band top and 0.48 eV below the conduction-band bottom.", "Counting from the valence-band top, the study from r²SCAN's energies, in HSE06's gap of 5.1 eV, has (+2/+1) at 1.92 eV; (+1/0) at 2.79 eV; (0/−1) at 4.06 eV. That puts (+2/+1) 3.23 eV, (+1/0) 2.35 eV and (0/−1) 1.08 eV below HSE06's conduction-band bottom.", "At a charge of +2, it has 6 O at 1.81 to 1.95 Å, where Sc had 6 O at 2.07 to 2.11 Å. At a charge of +1, with one unpaired electron and 94% of the atoms' spin on one V, it has 6 O at 1.86 to 1.98 Å, where Sc had 6 O at 2.07 to 2.11 Å. At a charge of 0, with two unpaired electrons and 94% of the atoms' spin on one V, it has 6 O at 1.97 to 2.01 Å, where Sc had 6 O at 2.07 to 2.11 Å. At a charge of −1, with three unpaired electrons and 77% of the atoms' spin on one V, it has 6 O at 2.00 to 2.03 Å, where Sc had 6 O at 2.07 to 2.11 Å. At a charge of −2, with four unpaired electrons and 57% of the atoms' spin on one V, it has 6 O at 1.98 to 2.01 Å, where Sc had 6 O at 2.07 to 2.11 Å.", "At a charge of −4 the run of a structure that isn't among the stable ones in r²SCAN didn't finish soundly, and is left out.", "At a charge of −2, DD-RSH-CAM leaves a force of 2.2 eV/Å, net of any in the perfect cell, on an atom, so that state might gain up to some tenths of an eV by relaxing.", "In the study in r²SCAN, the last electron at a charge of −2 is bound hardly more deeply, if at all, than one that traps itself in the perfect crystal, which gains 0.59 eV with its self-interaction avoided. So it may belong or pass to the host, and that charge may not be stable."]}, "run_times": {"this_property": ["Our DFT code, r²SCAN DFPT permittivity and Born charges with their ground state (68 atoms, 8 k-points, further k-points of its own for the field's response): 3.2 min on 16 vCPUs (Intel Xeon).", "Our DFT code, RPA@r²SCAN dielectric matrix at one q-point with its ground state (68 atoms, 1 k-point, 5,153 empty bands, 100 eV screening cutoff): 6.6 min on 16 vCPUs (AMD EPYC).", "Our DFT code, DD-RSH-CAM single point (68 atoms, 4 k-points): 3.0 min on 32 vCPUs (AMD EPYC).", "Our DFT code, DD-RSH-CAM's screened stand-in single point with band energies (68 atoms, 4 k-points, bands at 4 k-points): 14 min on 32 vCPUs (AMD EPYC).", "Our DFT code, r²SCAN single point (68 atoms, 8 k-points): 30 s on 4 vCPUs (Intel Xeon 6975P-C).", "Our DFT code, HSE06 single point with band energies (68 atoms, 4 k-points, bands at 4 k-points): 8.2 min on 32 vCPUs (AMD EPYC).", "Our DFT code, r²SCAN single point with band energies (68 atoms, 3×3×3 k-mesh, bands at 4 k-points): 43 s on 4 vCPUs (AMD EPYC 9R45).", "Our DFT code, r²SCAN DFPT Γ-point phonons, permittivity and Born charges with their ground state (68 atoms, 8 k-points, further k-points of its own for the field's response): 12 s on one H100 GPU.", "pydefect, finite-size charge corrections, 42 runs: 2 to 3 s each on 4 vCPUs (AMD EPYC), summing to 91 s.", "Its runs, timed or not, include those on the perfect crystal, and the semilocal search for the defect's structures."]}}